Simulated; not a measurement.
{"formula": "SnGeO4", "space_group": "Cmmm", "property": "surface energy and band edges", "of": {"face": "(0 1 0)", "termination": "O, with SnGeO2 at 1.20 Å beneath it as cut"}, "method": {"name": "r²SCAN on a slab, with HSE06 for the band edges that are marked so", "program": "dft", "known_error": "In our tests on ten faces, ionisation energies were on average 0.4 eV off in HSE06 and 0.8 in r²SCAN, and up to 1.1 and 1.7 too low (MgO), and seven faces' affinities 0.3 and 0.4 eV off on average, and up to 0.9 and 1.2; the surface energy is untested."}, "notes": ["The band edges are the crystal's own, and leave out the face's states in the gap.", "The cut breaks 10.2 Sn–O (2.07 Å) bonds per nm², for the two new faces together.", "The slab is bare and stoichiometric. A learned potential (PET-OMat) chose its cut and starting positions, from which r²SCAN relaxed it, with its middle held. A reconstruction may have been missed.", "The values leave out spin–orbit coupling.", "The remaining notes are on the crystal's structure and ground state.", "The gap of an oxide of Zn, Cd, In or tetravalent Sn in r²SCAN is often half the real one."], "structure": {"cell": {"a": 6.428, "b": 6.544, "c": 3.043}, "sites": [["Sn", "2a", 0, 0, 0], ["Ge", "2c", 0.5, 0, 0.5], ["O", "4h", 0.2085, 0, 0.5], ["O", "4i", 0, 0.3166, 0]], "relaxed_in": "r²SCAN", "starting_structure": "a calculated one from the Open Quantum Materials Database", "slab": {"atoms": 42, "thickness_A": 22.9, "surface_cell": {"a": 3.04, "b": 6.43, "gamma": 90.0}}}, "values": {"surface_energy_J_per_m2": 1.31, "ionisation_energy_eV": 8.05, "electron_affinity_eV": 6.22, "ionisation_energy_hse06_eV": 9.0, "electron_affinity_hse06_eV": 6.03, "gap_at_face_eV": 1.42, "filled_surface_states_above_valence_top_eV": 0.41, "tensile_surface_stress_averaged_over_directions_N_per_m": 1.3, "outer_atoms_move_out_from_slab_middle_A": {"O": 0.07}}, "ground_state": {"method": "r²SCAN", "program": "dft", "energy_above_hull_meV_per_atom": 51, "magnetic_order": "none"}, "run_times": {"this_property": ["The learned potential PET-OMat, first guess at the structure, which DFT may not use (6 atoms): 9 s on 4 vCPUs (AMD EPYC).", "The learned potential PET-OMat, screening and relaxations of candidate slabs, 3 runs (at most 128 atoms): from 45 s (1 face) to 5.5 min (13 faces) on 16 vCPUs (AMD EPYC), summing to 7.0 min.", "r²SCAN single point, 5 runs (cell with vacuum): from 29 s (42 atoms, 28 k-points) to 73 s (60 atoms, 21 k-points) on 16 vCPUs, summing to 3.7 min.", "r²SCAN single point, 8 runs: from 6 s (6 atoms, 224 k-points) to 56 s (30 atoms, 28 k-points, cell with vacuum) on 4 vCPUs, summing to 3.6 min.", "r²SCAN relaxation in a fixed cell, 6 runs (cell with vacuum): from 34 s (30 atoms, 18 k-points, 3 steps) to 5.0 min (60 atoms, 12 k-points, 6 steps) on 16 vCPUs (AMD EPYC), summing to 9.9 min.", "r²SCAN single point with band energies, 3 runs (cell with vacuum): from 59 s (42 atoms, 28 k-points, bands at 28 k-points) to 3.9 min (60 atoms, 21 k-points, bands at 23 k-points) on 16 vCPUs (AMD EPYC), summing to 6.0 min.", "r²SCAN single point with band energies (6 atoms, 128 k-points, bands at 1 k-point): 2 s on 4 vCPUs (AMD EPYC).", "HSE06 single point, 4 runs: from 11 s (6 atoms, 128 k-points) to 4.1 min (36 atoms, 8 k-points, cell with vacuum) on 16 vCPUs, summing to 7.7 min.", "Together these used 9.4 vCPU-hours.", "These runs were for 3 cuts of its faces together."]}}